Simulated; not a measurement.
{"formula": "Zn2Ni3O8", "space_group": "P6_3mc", "property": "surface energy and band edges", "of": {"face": "(1 0 -1 3)", "terminations": ["ZnO4 (out of ZnNi2O6), with ZnNi2 (out of Zn2Ni2) at 0.48 Å, ZnO2 at 0.88 Å, NiO4 (out of NiO6) at 1.38 Å and Ni at 1.77 Å beneath it as cut", "2 O (out of NiO6), with Zn (out of Zn2Ni2) at 0.87 Å, Ni2O2 (out of ZnNi2O6) at 1.22 Å and 2 O at 1.71 Å beneath it as cut"]}, "method": {"name": "r²SCAN+U (U = 2.4 eV on Ni) on a slab", "program": "dft"}, "notes": ["The cut isn't flat, but goes round some atoms.", "The cut breaks 12.3 Zn–O (1.99 to 2.13 Å) and 6.1 Ni–O (1.89 to 1.91 Å) bonds per nm², for the two new faces together.", "The slab's two sides differ, so its energy and stress are their means, and any pair of numbers is in the order of the terminations.", "With a U, the d or f electrons at a face may have several states, and no other was sought.", "The slab is bare and stoichiometric. A learned potential (PET-OMat) chose its cut.", "The remaining notes are on the crystal's structure and ground state.", "In a compound of low-spin Fe, Co or Ni without moments, the gap in r²SCAN+U can be too wide as well as too narrow."], "caution": "Some of these results are doubtful; see the notes after them.", "structure": {"cell": {"a": 5.658, "c": 9.08}, "sites": [["Zn", "2b", "1/3", "2/3", 0], ["Zn", "2b", "1/3", "2/3", 0.384], ["Ni", "6c", 0.1647, 0.8353, 0.6728], ["O", "2a", 0, 0, 0.0706], ["O", "2b", "1/3", "2/3", 0.7782], ["O", "6c", 0.1554, 0.8446, 0.2786], ["O", "6c", 0.4813, 0.5187, 0.5554]], "relaxed_in": "r²SCAN+U (U = 2.4 eV on Ni)", "starting_structure": "a calculated one from the Alexandria database", "slab": {"atoms": 156, "thickness_A": 15.5, "surface_cell": {"a": 5.66, "b": 17.51, "gamma": 80.7}}}, "values": {"mean_surface_energy_J_per_m2": null, "ionisation_energy_eV": null, "electron_affinity_eV": null}, "ground_state": {"method": "r²SCAN+U", "program": "dft", "energy_above_hull_meV_per_atom": 104, "magnetic_order": "none"}, "notes_on_the_results": {"notes": ["As cut, the slab has an electric field inside, from a polar cut or from charge that passes between its sides, and it wasn't relaxed. Another termination of this face needn't have one. Such a field tilts a slab's levels, and makes its energy depend on its thickness. So its figures are unreliable, and none is given as a value.", "The remaining notes are on the crystal's structure and ground state.", "Another structure of this formula, one from the Materials Project in space group C2/m, lies 22 meV per atom below the crystal."], "on_the_method": {"known_error": "None applies, since it gives no value."}}, "run_times": {"this_property": ["The learned potential PET-OMat, first guess at the structure, which DFT may not use (26 atoms): 10 s on 4 vCPUs (AMD EPYC).", "The learned potential PET-OMat, screening and relaxations of candidate slabs, 8 runs: from 10 s (at most 128 atoms) to 5.7 min (at most 200 atoms, 5 faces) on 16 vCPUs, summing to 21 min.", "r²SCAN+U single point, 28 runs: from 19 s (26 atoms, 800 k-points) to 22 min (156 atoms, 40 k-points, cell with vacuum) on 16 vCPUs, summing to 2.4 h.", "r²SCAN+U single point, 3 runs (26 atoms): from 36 s (100 k-points) to 3.0 min (165 k-points) on 4 vCPUs (Intel Xeon), summing to 5.8 min.", "r²SCAN+U single point, 2 runs (234 atoms, 30 k-points, cell with vacuum): 16 min each on 32 vCPUs (Intel Xeon).", "r²SCAN+U relaxation in a fixed cell, 6 runs (cell with vacuum): from 66 s (78 atoms, 12 k-points, 12 steps) to 4.8 min (130 atoms, 28 k-points, 4 steps) on 16 vCPUs, summing to 16 min.", "r²SCAN+U single point with band energies, 2 runs (130 atoms, 60 k-points, bands at 18 k-points, cell with vacuum): 5.1 to 8.2 min each on 16 vCPUs.", "r²SCAN+U single point with band energies, 2 runs (26 atoms, bands at 1 k-point): 28 s (75 k-points) and 37 s (100 k-points) on 4 vCPUs (Intel Xeon).", "HSE06 single point with band energies (26 atoms, 75 k-points, bands at 1 k-point): 32 s on 16 vCPUs (AMD EPYC).", "HSE06 single point, 2 runs (78 atoms, 12 k-points, cell with vacuum): 4.2 to 4.4 min each on 16 vCPUs (AMD EPYC).", "Together these used 71 vCPU-hours.", "These runs were for 10 cuts of its faces together."]}}